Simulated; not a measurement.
{"formula": "Ba3Cr2S6", "space_group": "R-3c", "property": "relaxed structure and formation energy", "method": {"name": "r²SCAN", "program": "dft", "known_error": "On compounds other than oxides and halides in our tests, it missed measured formation enthalpies by 0.06 eV per atom and volumes by 1.6% on average. Its competing phases and elements may have used any of our builds. Put on one zero, their energies agreed within 0.13 meV per atom in nine of ten, but about one magnetic run in fifty ended in another state."}, "notes": ["A learned potential took the relaxation's first steps, and DFT finished it. No distortion of lower symmetry was looked for, except any that an order of spins or orbitals brings, so the crystal may be unstable against one.", "The hull is built from a list of measured and predicted phases of these elements, in the same method. Most of those were relaxed by a learned potential and then loosely by DFT, which in a few left the potential's cell as it was.", "In our tests the cohesive energies of 22 transition metals missed by 0.4 eV per atom on average, and a compound carries its elements' errors in proportion.", "A label such as Cr1 counts that element's sites, in the structure's order.", "The measured crystal that matches it was made under high pressure, and may be only metastable at normal pressure.", "The formation energy is relative to bcc Ba, antiferromagnetic bcc Cr and orthorhombic S₈.", "Our list of phases has no other structure of this formula, so none was compared.", "r²SCAN can choose the wrong magnetic order, or give one to a crystal that really has none."], "caution": "Some of these results are doubtful; see the notes after them.", "values": {"formation_energy_eV_per_atom": -1.797, "energy_above_hull_meV_per_atom": 26, "cohesive_energy_eV_per_atom": 4.6, "band_gap_eV": 1.29, "gap_is_direct": false, "least_direct_gap_eV": 1.33, "density_g_per_cm3": 4.48, "volume_Å3_per_atom": 23.84, "magnetic_order": "ferrimagnetic", "kind_of_order_is_decided_in_this_method": true, "net_moment_μB_per_formula_unit": 0.0, "dimensions_of_bonding": 3, "is_polar": false, "nearest_neighbours_Å": {"Cr–S": 2.44, "Ba–S": 3.18}, "neighbours": {"Ba": "8 S at 3.18 to 3.30 Å", "Cr1": "6 S at 2.49 Å [distorted CrS₆ trigonal prism]", "Cr2": "6 S at 2.44 Å [CrS₆ octahedron, angles 83 to 97°]", "S": "2 Cr at 2.44 and 2.49 Å (81° apart) and 4 Ba at 3.18 to 3.30 Å"}, "shortest_distances_of_other_pairs_Å": {"Cr–Cr": 3.2, "Ba–Cr": 3.85}, "lowest_mixture_of_other_formulas": [{"formula": "BaCr2S4", "space_group": "Pmmn", "share_of_atoms": 0.636, "formation_energy_eV_per_atom": -1.477, "structure_is_by_analogy": true}, {"formula": "BaS", "space_group": "Fm-3m", "share_of_atoms": 0.364, "formation_energy_eV_per_atom": -2.428, "structure_is_from": "the Materials Project"}], "energy_above_that_mixture_meV_per_atom": 26}, "structure": {"cell": {"a": 11.91, "c": 12.81}, "sites": [["Ba", "18e", 0.3854, 0, 0.25], ["Cr", "6a", 0, 0, 0.25], ["Cr", "6b", 0, 0, 0], ["S", "36f", 0.0321, 0.1708, 0.3784]], "relaxed_in": "r²SCAN", "before_relaxation": {"source": "a measured one from the Crystallography Open Database", "space_group": "R-3c", "cell": {"a": 11.818, "c": 12.796}, "sites": [["Ba", "18e", 0.3852, 0, 0.25], ["Cr", "6a", 0, 0, 0.25], ["Cr", "6b", 0, 0, 0], ["S", "36f", 0.0306, 0.1715, 0.3783]]}}, "measured": ["Measured at an unlisted temperature: a = 11.818 Å and c = 12.796 Å (Fukuoka et al., Journal of Solid State Chemistry 176, 206, 2003; COD 1533193). That crystal was made under high pressure. The relaxed volume is 1.7% larger. In the measured cell, the relaxed fractional coordinates put every atom within 0.03 Å of its measured place."], "notes_on_the_results": {"notes": ["Through its 8 S, Ba shares faces with 4 Ba and 2 Cr, edges with 4 Ba and 3 Cr, and corners with 4 Ba and 4 Cr. Through its 6 S, Cr1 shares faces with 2 Cr, edges with 9 Ba, and corners with 6 Ba. Through its 6 S, Cr2 shares faces with 6 Ba and 2 Cr, and corners with 6 Ba.", "The relaxed crystal is itself among the listed phases, one from the Materials Project, and the Materials Project or the COD lists a sample in its space group.", "The band gap is indirect, from Γ to a point near k = (0, 0.81, 0.36). Both edges of the gap belong to the spin of the positive moments. The least direct gap within one spin lies at Γ. Here k is in the reciprocal axes of the conventional cell.", "Without a U, the gap in r²SCAN of a compound with moments on an open d shell can be several times too narrow."]}, "run_times": {"relaxation_and_ground_state": ["The learned potential PET-OMat, first guess at the structure, which DFT may not use (22 atoms): 9 s on 4 vCPUs (AMD EPYC).", "r²SCAN single point, 8 runs (22 atoms): from 16 s (3×3×3 k-mesh, light settings) to 35 s (3×3×3 k-mesh, spin-polarised, light settings) on 4 vCPUs (AMD EPYC), summing to 3.3 min.", "r²SCAN single point, 7 runs (spin-polarised): from 13 s (44 atoms, 8 k-points, light settings) to 34 s (44 atoms, 54 k-points) on 16 vCPUs (AMD EPYC), summing to 2.0 min.", "r²SCAN relaxation, 4 runs (spin-polarised): from 9 s (22 atoms, 3×3×3 k-mesh, 4 steps) to 42 s (44 atoms, 12 k-points, 5 steps) on 16 vCPUs (AMD EPYC), summing to 87 s.", "r²SCAN single point with band energies, 2 runs (22 atoms, 108 k-points, spin-polarised): 19 s (bands at 15 k-points) and 28 s (bands at 38 k-points) on 16 vCPUs.", "Together these used 82 vCPU-minutes."]}}